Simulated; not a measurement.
{"formula": "Na2Se", "space_group": "Fm-3m", "property": "point defect", "of": {"defect": "As on Se's site"}, "method": {"name": "HSE06 supercell at one k-point, with the atoms held where r²SCAN+rVV10 left them after a search in PBEsol, and corrected for its size", "program": "VASP 6.6.1, with our DFT code for the band gap and the permittivities, and pydefect 0.10.1 for the correction"}, "notes": ["Charges from +3 to −1 were calculated, in a supercell of 48 atoms whose images lie 11.7 Å apart. There, at one mean-value k-point, away from Γ, VASP relaxed 17 defect structures with PBEsol, and then, with r²SCAN+rVV10, the best at each charge that the defect held. A relaxation stops, often at its first step in the second functional, once it is predicted to gain under 4 meV more in the first or 8 meV in the second, and that gain is counted. One that runs out of steps may have up to 50 meV left. The size correction (after Kumagai and Oba) uses a static permittivity of 6.3.", "Each charge's spin was chosen at a k-point that splits degenerate levels, and in PBEsol unless another came close there, so a higher one may be the true one. Only the nearest neighbours are listed, so longer bonds may be left out.", "The remaining notes are on the crystal's structure and ground state.", "The gap in r²SCAN+rVV10 is typically 20 to 30% too narrow, by our tests."], "caution": "Some of these results are doubtful; see the notes after them.", "structure": {"cell": {"a": 6.751}, "sites": [["Na", "8c", 0.25, 0.25, 0.25], ["Se", "4a", 0, 0, 0]], "relaxed_in": "r²SCAN+rVV10", "starting_structure": "a measured one from the Crystallography Open Database"}, "values": {"host_band_gap_eV": 3.04, "stable_charges": [2, 1, 0, -1], "transition_levels": [{"charges": "+2/+1", "above_valence_band_eV": 0.08, "below_conduction_band_eV": 2.97}, {"charges": "+1/0", "above_valence_band_eV": 0.68, "below_conduction_band_eV": 2.36}, {"charges": "0/-1", "above_valence_band_eV": 1.92, "below_conduction_band_eV": 1.13}]}, "ground_state": {"method": "r²SCAN+rVV10", "program": "our DFT code", "energy_above_hull_meV_per_atom": 0, "magnetic_order": "none"}, "notes_on_the_results": {"notes": ["VASP then ran HSE06 on four of the defect's structures and on the perfect cell, with the atoms held. Those are the states that were stable in r²SCAN or might become so, and the hybrid hasn't tested any other charge. The valence-band top is the perfect cell's highest level, moved by r²SCAN's step from its k-point to the true top, and the gap of 3.0 eV is HSE06's by our DFT code.", "As the Fermi level rises through the gap, the defect's charge goes from +2 to +1, then 0, then −1. (+2/+1) lies 0.08 eV above the valence-band top and 2.97 eV below the conduction-band bottom. (+1/0) lies 0.68 eV above the valence-band top and 2.36 eV below the conduction-band bottom. (0/−1) lies 1.92 eV above the valence-band top and 1.13 eV below the conduction-band bottom.", "Counting from the valence-band top, the study from r²SCAN+rVV10's energies, in the same gap, has (+1/0) at 0.66 eV; (0/−1) at 1.88 eV.", "At a charge of −1, it has 8 Na at 2.86 Å, where Se had 8 Na at 2.92 Å. At a charge of 0, with one unpaired electron and 82% of the atoms' spin on one As, it has 8 Na at 2.96 Å, where Se had 8 Na at 2.92 Å. At a charge of +1, with two unpaired electrons and 80% of the atoms' spin on one As, it has 8 Na at 3.10 Å, where Se had 8 Na at 2.92 Å. At a charge of +2, with one unpaired electron and 75% of the atoms' spin on one As, it has 1 Se at 2.45 Å and 2 Na at 2.76 Å, where Se had 8 Na at 2.92 Å (of which 6 Na are now 3.25 to 4.40 Å away), and lies 1.3 Å off the site, and one Se atom has moved 1.0 Å towards the defect's site.", "That near the valence-band top, and at so high a charge, (+2/+1) may not lie in the gap at all, given the error of the correction for the cell's size.", "In the study in r²SCAN, the last hole at a charge of +2 is bound hardly more deeply, if at all, than one that traps itself in the perfect crystal, which gains 0.22 eV with its self-interaction avoided. So it may belong or pass to the host, and that charge may not be stable. HSE06 often makes so wide a gap too narrow, by a few tenths of an eV or, in the widest, by over 2 eV, so levels may lie further from one edge or both than is given, and one just inside the true gap may be missed.", "The remaining notes are on the crystal's structure and ground state.", "Learned potentials relaxed some other structures of this formula and put them higher, and DFT didn't calculate them, so one may still be lower."], "on_the_method": {"known_error": "Only two deep acceptors' levels were checked, which were 0.06 and 0.13 eV deeper than measured."}}, "run_times": {"this_property": ["Our DFT code, r²SCAN single point, 2 runs (3 atoms): 4 s (5×5×5 k-mesh) and 5 s (8×8×8 k-mesh) on 4 vCPUs (AMD EPYC).", "Our DFT code, r²SCAN single point with band energies, 2 runs (3 atoms, 5×5×5 k-mesh): 5 s (bands at 9 k-points) and 6 s (bands at 47 k-points) on 4 vCPUs (AMD EPYC).", "Our DFT code, HSE06 single point with band energies (3 atoms, 5×5×5 k-mesh, bands at 1 k-point): 8 s on 16 vCPUs (AMD EPYC).", "Our DFT code, r²SCAN single point with band energies (3 atoms, 6×6×6 k-mesh, bands at 4 k-points): 6 s on 4 vCPUs (AMD EPYC).", "Our DFT code, r²SCAN DFPT Γ-point phonons, permittivity and Born charges with their ground state (3 atoms, 6×6×6 k-mesh, further k-points of its own for the field's response): 21 s on 4 vCPUs (AMD EPYC).", "pydefect, finite-size charge corrections, 21 runs: 1 to 2 s each on 4 vCPUs (AMD EPYC), summing to 40 s.", "Its runs, timed or not, include those on the perfect crystal, and the semilocal search for the defect's structures."]}}